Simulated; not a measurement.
{"material": "amorphous In₈₂Zn₁₃Sn₅ oxide", "family": "amorphous oxide semiconductors", "design": {"base": "In", "second": "Zn", "second_percent": 13, "third": "Sn", "third_percent": 5, "fourth": null, "fourth_percent": 0}, "nominal_atomic_percent": {"In": 33.33, "O": 59.35, "Sn": 2.03, "Zn": 5.28}, "method": "One cell of this glass, which learned potentials quenched from the melt and DFT then relaxed. One cell's values scatter about the glass's. Springs kept the hot anions from pairing. So fast a quench leaves more disorder than a real glass has, and the composition may really crystallise or unmix. VASP then calculated the cells in r²SCAN+rVV10 at one k-point, without spin. A cell counts as relaxed if no force is over 0.15 eV/Å. A learned potential proposes how the ions follow a strain or a field, and directions in which it slides are pinned. That can leave one cell's modulus a fifth too high. The moduli are Voigt's averages, an upper bound. Neighbours are counted within 1.32 times the cation's usual distance to its three nearest anions, and their means are over the cations. The mean bond length averages each kind of bond's median. The formation energy is from the elements' crystals and molecules, whose runs had their own cutoff and k-meshes, with no correction. The electrons' responses are plain r²SCAN's. ε∞ is from our DFT code, by perturbation theory on a 3×3×3 mesh, with the cells as VASP had relaxed them. The ions' part of κ is VASP's, with Born charges from a finite field at one k-point. The spectrum is VASP's, of independent electrons on a 3×3×3 mesh, with the empty bands raised by HSE06's shift. Tauc's line is fitted where α is 30,000 to 200,000 per cm, and no gap is given where it ends well below the cells' lowest transitions. The index is at 633 nm, from our DFT code's ε∞, with that spectrum's dispersion.", "check_against_measurements": {"summary": "Against measurements on dense films and bulk glasses of oxides and oxynitrides, this method's mean error, and its root-mean-square error in a change, were: density 1% low and 5% (45 cases); Young's modulus 18% low and 21% (29 cases); index 1% high and 3% (34 cases); dielectric constant κ 3% low and 37% (76 cases); Tauc gap 13% low and 23% (31 cases, and 1 with no value). Over amorphous materials of all sorts, they were 1% high and 2% for 50 bond lengths, and 1% high and 13% for 53 coordination numbers. No formation energy or thermal conductivity was compared. Those cases had ε∞ from VASP's finite field at one k-point, so the index and κ with our DFT code's ε∞ haven't been compared with measurements.", "properties": {"density": {"bar": "met", "least_change_taken_as_resolved": "12%"}, "Young's modulus": {"bar": "missed, with an error in a change of 21% (23% among films), against a bar of 11% and 64% for predicting no change", "least_change_taken_as_resolved": "26%"}, "refractive index": {"bar": "missed, with an error in a change of 4.1% among films, against a bar of 3.5% and 19% for predicting no change", "least_change_taken_as_resolved": "7%"}, "dielectric constant κ": {"bar": "missed, with an error in a change of 37% (45% among films), against a bar of 15% and 90% for predicting no change", "least_change_taken_as_resolved": "57%"}, "mean bond length": {"bar": "missed, with an error in a change of 2.7% among films, against a bar of 2% and 22% for predicting no change", "least_change_taken_as_resolved": "4%"}, "mean coordination number": {"bar": "missed, with an error in a change of 13% (15% among films), against a bar of 10% and 69% for predicting no change", "least_change_taken_as_resolved": "17%"}}}, "atoms_in_the_cell": {"In": 34, "O": 60, "Sn": 2, "Zn": 5}, "density_g_per_cm3": 6.872, "youngs_modulus_gpa": 111.687, "mean_coordination": 5.634, "mean_bond_length_angstrom": 2.151, "formation_energy_ev_per_atom": -1.779, "static_dielectric_constant": 15.474, "refractive_index": 2.223, "bulk_modulus_gpa": 120.57, "shear_modulus_gpa": 41.501, "electronic_dielectric_constant": 4.571, "hse06_gap_between_levels_at_gamma_ev": 2.029, "failures": [], "structure_from_the_learned_potential": {"cubic_cell_side_angstrom": 10.966, "positions_angstrom": {"In": [[5.294, 9.975, 9.38], [8.758, 3.889, 10.635], [5.13, 1.826, 3.281], [6.156, 7.067, 4.374], [6.615, 4.385, 8.098], [1.052, 5.279, 3.693], [9.979, 6.676, 9.182], [8.045, 2.41, 5.368], [0.002, 3.606, 8.0], [7.289, 7.646, 7.403], [2.775, 2.373, 10.014], [7.985, 1.202, 8.495], [10.74, 1.101, 10.596], [3.99, 4.948, 4.483], [2.235, 0.479, 7.448], [6.156, 1.664, 0.216], [6.186, 9.481, 2.001], [2.523, 9.989, 4.321], [3.074, 10.674, 0.921], [8.663, 0.457, 2.423], [0.028, 1.444, 5.299], [5.121, 1.414, 6.597], [8.667, 9.419, 10.534], [1.948, 1.954, 2.811], [9.194, 6.743, 1.861], [3.603, 7.485, 1.657], [10.061, 9.76, 7.475], [1.172, 6.823, 6.542], [4.103, 8.108, 6.782], [7.306, 10.315, 5.626], [6.59, 6.711, 10.618], [0.403, 9.032, 1.361], [2.023, 8.47, 9.361], [3.037, 3.69, 6.998]], "O": [[3.546, 3.247, 3.088], [5.815, 7.892, 8.908], [3.577, 0.131, 5.802], [9.637, 2.514, 9.194], [8.189, 6.731, 3.965], [5.844, 3.127, 1.706], [10.351, 8.158, 2.847], [0.612, 10.645, 6.416], [2.405, 8.286, 5.564], [8.823, 0.607, 6.525], [7.865, 5.348, 1.03], [2.298, 9.06, 2.305], [9.864, 10.549, 0.99], [8.797, 8.737, 6.133], [10.715, 5.186, 2.006], [9.597, 10.807, 9.224], [4.99, 8.269, 3.107], [2.873, 6.905, 8.154], [1.271, 2.441, 6.652], [7.834, 9.76, 3.576], [8.351, 4.064, 3.965], [7.831, 5.612, 9.314], [10.738, 6.418, 4.892], [2.14, 6.854, 10.846], [3.667, 0.417, 2.83], [7.042, 10.863, 10.248], [1.627, 1.483, 0.822], [6.056, 8.638, 5.956], [2.161, 5.141, 5.607], [10.45, 5.652, 7.38], [7.486, 5.735, 6.542], [4.81, 6.363, 5.8], [4.279, 0.941, 10.615], [2.824, 4.16, 0.206], [6.303, 10.916, 7.63], [3.717, 1.927, 8.08], [4.635, 4.632, 8.508], [1.012, 0.354, 3.756], [9.315, 2.333, 1.109], [7.464, 8.198, 0.883], [6.378, 1.158, 4.808], [9.669, 3.48, 6.184], [0.381, 8.132, 8.12], [9.36, 1.557, 3.95], [6.929, 2.625, 7.124], [7.049, 2.863, 9.786], [1.465, 9.871, 10.736], [4.603, 9.21, 0.445], [10.115, 7.753, 0.099], [2.807, 5.861, 2.749], [8.679, 8.288, 8.763], [1.24, 1.32, 9.135], [3.453, 9.664, 8.317], [6.579, 0.565, 1.977], [10.576, 4.892, 10.12], [1.973, 4.241, 8.716], [0.577, 3.217, 3.747], [4.543, 3.245, 5.631], [5.515, 5.44, 3.132], [4.713, 6.086, 0.269]], "Sn": [[9.159, 5.349, 5.496], [3.329, 5.566, 9.676]], "Zn": [[9.862, 3.304, 2.738], [7.049, 4.463, 2.575], [4.246, 4.467, 1.621], [9.247, 8.418, 4.312], [0.993, 5.206, 0.485]]}}, "structure_relaxed_by_dft": {"cubic_cell_side_angstrom": 10.947, "positions_angstrom": {"In": [[5.285, 9.967, 9.364], [8.743, 3.887, 10.612], [5.119, 1.828, 3.284], [6.151, 7.064, 4.369], [6.593, 4.377, 8.073], [1.046, 5.263, 3.691], [9.96, 6.664, 9.166], [8.029, 2.411, 5.349], [0.006, 3.591, 7.985], [7.271, 7.625, 7.391], [2.769, 2.368, 10.002], [7.979, 1.202, 8.475], [10.724, 1.096, 10.578], [3.984, 4.94, 4.472], [2.231, 0.475, 7.438], [6.156, 1.669, 0.218], [6.168, 9.468, 2.008], [2.529, 9.959, 4.308], [3.07, 10.652, 0.919], [8.647, 0.453, 2.414], [0.02, 1.429, 5.289], [5.116, 1.402, 6.584], [8.649, 9.405, 10.52], [1.946, 1.943, 2.814], [9.163, 6.737, 1.863], [3.599, 7.469, 1.659], [10.048, 9.741, 7.464], [1.172, 6.811, 6.538], [4.108, 8.093, 6.781], [7.308, 10.289, 5.601], [6.577, 6.698, 10.599], [0.407, 9.011, 1.353], [2.022, 8.462, 9.35], [3.032, 3.682, 6.989]], "O": [[3.537, 3.24, 3.101], [5.785, 7.884, 8.886], [3.573, 0.132, 5.782], [9.608, 2.511, 9.171], [8.18, 6.719, 3.954], [5.828, 3.126, 1.7], [10.354, 8.131, 2.842], [0.619, 10.611, 6.401], [2.408, 8.268, 5.562], [8.828, 0.605, 6.501], [7.843, 5.341, 1.009], [2.293, 9.038, 2.303], [9.855, 10.527, 0.994], [8.789, 8.713, 6.124], [10.675, 5.173, 2.014], [9.585, 10.789, 9.21], [4.962, 8.273, 3.122], [2.871, 6.899, 8.144], [1.278, 2.432, 6.627], [7.827, 9.732, 3.561], [8.332, 4.055, 3.953], [7.821, 5.616, 9.278], [10.722, 6.42, 4.884], [2.126, 6.853, 10.84], [3.667, 0.412, 2.823], [7.034, 10.849, 10.238], [1.622, 1.491, 0.82], [6.045, 8.631, 5.943], [2.154, 5.128, 5.603], [10.425, 5.645, 7.364], [7.471, 5.717, 6.523], [4.807, 6.344, 5.802], [4.279, 0.939, 10.598], [2.814, 4.155, 0.21], [6.306, 10.887, 7.618], [3.72, 1.921, 8.072], [4.619, 4.619, 8.496], [1.004, 0.337, 3.745], [9.282, 2.317, 1.095], [7.446, 8.183, 0.89], [6.371, 1.148, 4.798], [9.658, 3.474, 6.173], [0.38, 8.118, 8.117], [9.339, 1.553, 3.937], [6.923, 2.616, 7.108], [7.023, 2.882, 9.764], [1.455, 9.873, 10.711], [4.591, 9.178, 0.439], [10.09, 7.736, 0.1], [2.794, 5.851, 2.741], [8.653, 8.28, 8.75], [1.223, 1.335, 9.109], [3.447, 9.66, 8.306], [6.56, 0.569, 1.98], [10.562, 4.88, 10.104], [1.962, 4.246, 8.704], [0.577, 3.205, 3.745], [4.556, 3.24, 5.622], [5.5, 5.451, 3.114], [4.701, 6.077, 0.262]], "Sn": [[9.146, 5.341, 5.485], [3.317, 5.563, 9.664]], "Zn": [[9.85, 3.293, 2.722], [7.034, 4.463, 2.562], [4.235, 4.458, 1.616], [9.274, 8.393, 4.317], [0.987, 5.201, 0.502]]}}, "run_times": ["r²SCAN response to a field in our DFT code, 4 runs (101 to 103 atoms): 29 to 48 s each on one H100."]}